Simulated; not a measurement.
{"formula": "BaNi2S4", "space_group": "P2_1/m", "property": "spin–orbit splittings at the band edges", "method": {"name": "r²SCAN with spin–orbit coupling", "program": "dft", "known_error": "In our tests on 11 semiconductors with no atom heavier than tellurium, r²SCAN's split-off energies were typically 5% under the measured ones (in Carrier and Wei, arXiv:cond-mat/0403409), while its gaps are usually too narrow, and its spin splittings have had only one test against measurement (Sakano et al., arXiv:1205.3005)."}, "notes": ["The bands, and so the gap, were made self-consistent with spin–orbit coupling, with no atom moved.", "The crystal has an inversion, which with time reversal keeps every level twofold, so no band's spins are split.", "Coordinates of k are in the reciprocal axes of the conventional cell."], "values": {"r²SCAN_gap_without_the_coupling_eV": 0.77, "r²SCAN_gap_with_the_coupling_eV": 0.77, "valence_top_at": "zone-boundary point k = (0.5, 0, 0)", "conduction_bottom_at": "near k = (0.42, 0, −0.35)", "valence_spin_splitting_meV": 0, "valence_spin_splitting_coefficient_α_eV_Å": 0, "conduction_spin_splitting_meV": 0, "conduction_spin_splitting_coefficient_α_eV_Å": 0}, "structure": {"cell": {"a": 6.495, "b": 6.515, "c": 7.145, "beta": 109.43}, "sites": [["Ba", "2e", 0.2825, 0.25, 0.4927], ["Ni", "2a", 0, 0, 0], ["Ni", "2e", 0.5125, 0.25, 0.0079], ["S", "2e", 0.0254, 0.25, 0.8004], ["S", "2e", 0.7909, 0.25, 0.5134], ["S", "4f", 0.3595, 0.0034, 0.1237]], "relaxed_in": "r²SCAN", "starting_structure": "a guess, made by putting other elements into another crystal's structure, and relaxing or resizing it with learned potentials"}, "ground_state": {"method": "r²SCAN", "program": "dft", "energy_above_hull_meV_per_atom": 33, "magnetic_order": "none"}, "notes_on_the_results": {"notes": ["Without the coupling, neither edge is a threefold level that lies clear of the other bands, so no split-off energy is given.", "The remaining notes are on the crystal's structure and ground state.", "At its size, the gap in r²SCAN is typically 20 to 40% too narrow, by our tests, and can be under half the real one."]}, "run_times": {"this_property": ["r²SCAN+SOC single point with band energies (14 atoms, 48 k-points, with a search for the band edges over many further k-points): 23 s on 16 vCPUs (AMD EPYC)."]}}